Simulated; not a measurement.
{"formula": "CsK2ScF6", "space_group": "P2_1/c", "property": "orbital make-up of the electronic states", "method": {"name": "r²SCAN, with Löwdin's projections of the states", "program": "our DFT code", "known_error": "In our tests on 61 crystals, our DFT code and VASP agreed within 0.05 eV on a centre and 1 point on a share nine times in ten, but another choice of orbitals often changes a share by 10 to 60% of itself, and typically moves a centre by 0.1 eV, or by 0.3 for an early metal's d and 0.7 for a metal's p."}, "notes": ["Our DFT code projects the states on free atoms' orbitals, made orthogonal by Löwdin's method, and our own script averages over energy, so counts and shares are approximate.", "A shell's centre is the mean energy of the middle 80% of its filled states, over all its element's atoms, and its marks are the means around their 10% and 90% points. Its count includes its share of the bonds, so a formally empty shell has one too.", "What a shell has below the lowest energy that is counted, as in the 2s bands of N, O and F, is left out, so its count can be short.", "Energies are from the valence-band top, and states are counted down to −12 eV, or −17 for Cs 5p and K 3p. A shell may have gaps between its marks, so its centre is a mean and needn't be a level. Weight in a distant band can pull a mark far out, and the centre too.", "The shares of the highest filled and the lowest empty state are means over any states that are degenerate with them. Those within 0.3 eV can differ, since a flatter band nearby can outweigh that state.", "The empty d shell of Cs isn't projected on, so the other atoms' shares take in part of that weight.", "The d shell of Sc is wide enough to take in part of the neighbours' states, so its weight in the filled states can be too high.", "These states are calculated without spin–orbit coupling, which would split Cs 5p.", "The remaining notes are on the crystal's structure and ground state.", "The gap of a halide in r²SCAN is typically 25 to 35% too narrow, by our tests."], "caution": "Some of these results are doubtful; see the notes after them.", "values": {"filled_shells": {"Cs 5p": {"electrons_per_atom": 5.9, "centre_eV": -4.63, "lower_mark_eV": -4.7, "upper_mark_eV": -3.6}, "K 3p": {"electrons_per_atom": 6.0, "centre_eV": -9.5, "lower_mark_eV": -9.6, "upper_mark_eV": -9.4}, "Sc 3d": {"electrons_per_atom": 1.0, "centre_eV": -1.46, "lower_mark_eV": -1.7, "upper_mark_eV": -1.2}, "F 2p": {"electrons_per_atom": 5.7, "centre_eV": -0.82, "lower_mark_eV": -1.6, "upper_mark_eV": -0.2}}, "shares_within_0.3_eV_of_the_valence_band_top_percent": {"F 2p": 97, "the rest": 2}, "shares_within_0.3_eV_of_the_conduction_band_bottom_percent": {"Sc 3d": 6, "F 2p": 2, "the rest": 93}, "shares_of_the_highest_filled_state_percent": {"F 2p": 97, "the rest": 3}, "shares_of_the_lowest_empty_state_percent": {"Sc 3d": 3, "the rest": 96}}, "structure": {"cell": {"a": 6.273, "b": 6.842, "c": 10.791, "beta": 124.12}, "sites": [["Cs", "2a", 0, 0, 0], ["K", "4e", 0.218, 0.0284, 0.7257], ["Sc", "2d", 0.5, 0, 0.5], ["F", "4e", 0.2057, 0.1463, 0.4818], ["F", "4e", 0.2432, 0.7175, 0.8779], ["F", "4e", 0.4322, 0.1262, 0.3109]], "relaxed_in": "r²SCAN", "starting_structure": "a calculated one from the Alexandria database"}, "ground_state": {"method": "r²SCAN", "program": "our DFT code", "energy_above_hull_meV_per_atom": 40, "magnetic_order": "none"}, "notes_on_the_results": {"notes": ["The highest energy at which Cs 5p holds most of the states is −4.56 eV, and the next band begins 2.65 eV above that. The highest energy at which K 3p holds most of the states is −9.36 eV, and the next band begins 4.60 eV above that.", "The rest of the states lies in shells that aren't named, such as most elements' outer s, or in no orbital, as between the atoms. At the conduction-band bottom it is so large that the named shells are a poor description. Most metals' empty p shells aren't projected on, so their neighbours' counts and shares take in part of that weight."]}, "run_times": {"this_property": ["Our DFT code, r²SCAN single point with density of states (20 atoms, 48 k-points, 504-point k-mesh for the density of states): 72 s on 16 vCPUs (Intel Xeon)."]}}